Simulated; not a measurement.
{"formula": "EuMgSi", "space_group": "Pnma", "property": "magnetic ordering temperature, exchange couplings and magnons", "method": {"name": "r²SCAN+U (U = 5.4 eV on Eu) linear response, with a classical Monte Carlo", "program": "The DFT code and UppASD 6.0.2"}, "notes": ["These values belong to the calculated collinear order, which may well not be the real one, and another order would have others.", "The spins are turned slightly, with all the electrons free to relax, and the energy is mapped on E = −Σ J e·e over pairs of unit vectors, so a positive J favours parallel spins.", "The model leaves out anisotropy, which can hold a collinear order against a small gain.", "The Curie–Weiss temperature is much rougher than an ordering temperature, and can have the wrong sign where couplings compete.", "A coupling's neighbours are the number of such pairs that an atom of its first site has, on average.", "The remaining notes are on the crystal's structure and ground state.", "r²SCAN puts Eu's filled 4f levels too high, which narrows the gap of a compound of divalent Eu or closes it, and its volume can be 5% too small.", "r²SCAN can choose the wrong magnetic order in a metal."], "caution": "Some of these results are doubtful; see the notes after them.", "values": {"curie_temperature_K": null, "mean_field_temperature_K": null, "curie_weiss_temperature_K": 3.4, "model_keeps_the_order": false, "magnon_bandwidth_meV": null, "mean_spins_with_what_they_induce_μB": {"Eu": 7.0}, "chief_couplings": [{"pair": "Eu–Eu", "distance_Å": 3.82, "neighbours": 2, "J_meV": 1.48}, {"pair": "Eu–Eu", "distance_Å": 3.95, "neighbours": 2, "J_meV": 1.19}, {"pair": "Eu–Eu", "distance_Å": 5.77, "neighbours": 2, "J_meV": 0.42}, {"pair": "Eu–Eu", "distance_Å": 5.92, "neighbours": 4, "J_meV": -0.79}, {"pair": "Eu–Eu", "distance_Å": 5.98, "neighbours": 4, "J_meV": -0.47}, {"pair": "Eu–Eu", "distance_Å": 6.24, "neighbours": 4, "J_meV": 0.51}, {"pair": "Eu–Eu", "distance_Å": 10.77, "neighbours": 2, "J_meV": -0.46}]}, "structure": {"cell": {"a": 7.571, "b": 4.487, "c": 8.391}, "sites": [["Eu", "4c", 0.017, 0.25, 0.1834], ["Mg", "4c", 0.1459, 0.25, 0.5646], ["Si", "4c", 0.2761, 0.25, 0.8887]], "relaxed_in": "r²SCAN", "starting_structure": "a calculated one from the Materials Project"}, "measured": ["The measured magnetic order is antiferromagnetic, at 5.5 K, by neutron diffraction, on a powder (Niehaus et al., Journal of Materials Chemistry C, 2015).", "The measured Néel temperature is 14.3 K, by magnetic susceptibility, on a polycrystal (Niehaus et al., Journal of Materials Chemistry C, 2015).", "The measured Weiss temperature is 14.5 K, by magnetic susceptibility, on a polycrystal (Niehaus et al., Journal of Materials Chemistry C, 2015).", "A real order can be non-collinear, or repeat over a longer distance than any of the few arrangements that are calculated.", "A measured Weiss temperature is the intercept of a fit, and depends on the range that is fitted and on the crystal field as well as on the exchange."], "ground_state": {"method": "r²SCAN", "program": "dft", "energy_above_hull_meV_per_atom": 0, "magnetic_order": "ferromagnetic"}, "notes_on_the_results": {"notes": ["Europium's couplings are weak, so they can be sensitive to the PAW data, to the U, and to the orbitals on which that acts, which here are orthogonalised pseudo-atomic ones.", "In this calculation it is a metal.", "All of one atom's couplings add up to: Eu +0.87 meV. The model fades them out between 12 and 24 Å, and each sum is of the faded ones, though the chief couplings are given whole. Couplings that aren't listed change these sums markedly.", "Cooled in UppASD, the model ends in a spiral with a period of about 17 Å, 3.2 meV per spin below this order. That gain is 88.1% of the cooled state's energy. In that state the Eu–Eu pairs at 3.95 Å that are parallel in this order have a mean cosine of +0.14, and the Eu–Eu pairs at 5.92 Å that are parallel in this order have a mean cosine of −0.51.", "In a classical Monte Carlo (UppASD) the cooled state orders at 17 K, against 28 K in mean field. Since that state isn't the collinear order that was calculated, neither of its temperatures is given as a value. Couplings from small turns may not hold so far from the calculated order, so they suggest only that turning some spins would lower it.", "The response is on a k-mesh of 396 points, with a smearing of 0.1 eV.", "A metal's distant couplings converge slowly. In our test on 142 metals of up to 16 atoms, by the force theorem, a k-mesh 1.5 times as fine, with the couplings faded out by 36 Å, changed the mean-field temperature by a median 1%. It changed those stiffnesses and magnon speeds that we would give as values by a median 3%, and one in ten by over 14%, and it reversed the order's stability against small turns in 9 of the metals."]}, "run_times": {"this_property": ["r²SCAN+U single point (12 atoms, 54 k-points, spin-polarised, light settings): 24 s on 4 vCPUs (AMD EPYC).", "r²SCAN+U single point with exchange couplings (12 atoms, 396 k-points, spin-polarised): 6.1 min on 60 vCPUs (Intel Xeon).", "UppASD, classical Heisenberg Monte Carlo temperature scan with the model's ground state (4 spins and 1,604 couplings per cell, supercells of some thousands of spins): 7.3 min on 2 vCPUs (AMD EPYC).", "Together these used 6.4 vCPU-hours."]}}